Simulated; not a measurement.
{"formula": "Cs2KMoBr6", "space_group": "Fm-3m", "property": "refractive index and optical absorption", "method": {"name": "r²SCAN+U+rVV10 by independent particles, moved to HSE06's gap, without excitons, local fields, phonons or spin–orbit coupling", "program": "dft", "known_error": "We have no test on magnets, and in our tests on 54 other crystals with direct gaps over 1.2 eV, it missed the refractive index measured below the gap by 3% on average."}, "notes": ["In a magnet one shift for all transitions is crude, and those within an ion's own shell, which colour many such crystals, are missing.", "The onsets share the error of HSE06's gap. In our one test on a magnet of a 4d or 5d metal HSE06's gap was about 2 eV wider than the measured one, and in 44 magnetic insulators of 3d metals it missed by 0.7 eV on average.", "The remaining notes are on the crystal's structure and ground state.", "r²SCAN+U+rVV10 can choose the wrong magnetic order, or give one to a crystal that really has none."], "caution": "Some of these results are doubtful; see the notes after them.", "structure": {"cell": {"a": 11.309}, "sites": [["Cs", "8c", 0.25, 0.25, 0.25], ["K", "4a", 0, 0, 0], ["Mo", "4b", 0.5, 0.5, 0.5], ["Br", "24e", 0.2693, 0, 0]], "relaxed_in": "r²SCAN+U+rVV10 (U = 2.7 eV on Mo)", "starting_structure": "a calculated one from the Materials Project"}, "values": {"refractive_index_at_long_wavelengths": 1.83, "electronic_permittivity": 3.34, "refractive_index_at_589_nm": 1.88, "abbe_number": 22, "onset_of_direct_absorption_at_1_per_μm_eV": 4.24, "onset_above_band_gap_eV": 0.78, "onset_of_direct_absorption_at_10_per_μm_eV": 4.47, "direct_absorption_at_589_nm_per_μm": 0, "efficiency_of_an_ideal_solar_cell_0.5_μm_thick_by_direct_absorption_percent": 0.1}, "ground_state": {"method": "r²SCAN+U+rVV10", "program": "dft", "energy_above_hull_meV_per_atom": 15, "magnetic_order": "antiferromagnetic"}, "notes_on_the_results": {"notes": ["Every transition is moved up by 0.16 eV, which makes the least direct gap 3.46 eV, as in HSE06. That is also its band gap.", "The transition across r²SCAN+U+rVV10's least direct gap is forbidden or nearly so: its Kane energy 2|p|²/m is under 0.01 eV. The first transition at that point whose mean Kane energy is 1 eV or more lies 0.83 eV higher.", "Direct absorption that is under 1 per μm, but can still matter in a thick piece, begins at the least direct gap of 3.46 eV.", "The polarisations' onsets lie close together: their spread, from where one reaches 1 per μm to where all do, is 0.02 eV.", "Up to 10 eV, the mean ε₂, smoothed by 0.1 eV, has peaks of 2.3 at 4.6 eV, 3.7 at 6.0 eV, 4.8 at 7.1 eV and 4.2 at 7.7 eV.", "The order of its spins splits polarisations that the given structure makes alike, so the spread of the onsets is unsure, and the birefringence may owe something to that order.", "The remaining notes are on the crystal's structure and ground state.", "The spins lie 8.0 Å or more apart and hardly couple, so they would be paramagnetic at all but the lowest temperatures.", "The gap in r²SCAN+U+rVV10 may be too narrow, but a U on Mo or W can also open a gap in a crystal that is really a metal."]}, "run_times": {"this_property": ["HSE06 single point with band energies (20 atoms, 8 k-points, bands at 3 k-points, spin-polarised): 43 s on 16 vCPUs (AMD EPYC).", "PBEsol+U single point (20 atoms, 4 k-points, spin-polarised): 7 s on 4 vCPUs (Intel Xeon 6975P-C).", "HSE06 single point (20 atoms, 8 k-points, spin-polarised): 2.8 min on 16 vCPUs (AMD EPYC).", "r²SCAN+U+rVV10 single point with independent-particle optics (20 atoms, 64 k-points, 215 bands, k·p interpolation between the k-points, spin-polarised): 80 s on 16 vCPUs (Intel Xeon).", "r²SCAN+U+rVV10 single point with independent-particle optics (20 atoms, 64 k-points, 1 k-point for the optics, 59 empty bands, spin-polarised): 2.5 min on 4 vCPUs (Intel Xeon Platinum 8488C).", "Together these used 88 vCPU-minutes."]}}